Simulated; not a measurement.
{"formula": "CaZr2TeO8", "space_group": "Cmmm", "property": "point defect", "of": {"defect": "O vacancy", "site": ["O", "4i", 0, 0.3204, 0]}, "method": {"name": "r²SCAN supercell at one k-point, searched from several starting structures in PBEsol, corrected for its size, and set against HSE06's band edges", "program": "VASP 6.6.1, with our DFT code for the band edges and the permittivity, and pydefect 0.10.1 for the correction", "known_error": "Seven anion vacancies' levels were 0.6 eV from measured ones on average; formation energies were 0.5 eV off for Schottky and Frenkel pairs, nearly all in halides, and a like calculation of neutral oxygen vacancies was 0.8 eV off."}, "notes": ["The remaining notes are on the crystal's structure and ground state.", "The gap in r²SCAN is typically 20 to 30% too narrow, by our tests."], "caution": "Some of these results are doubtful; see the notes after them.", "structure": {"cell": {"a": 6.759, "b": 6.889, "c": 6.605}, "sites": [["Ca", "2a", 0, 0, 0], ["Zr", "4l", 0, 0.5, 0.2442], ["Te", "2d", 0, 0, 0.5], ["O", "4i", 0, 0.3204, 0], ["O", "4j", 0, 0.285, 0.5], ["O", "8o", 0.195, 0, 0.2894]], "relaxed_in": "r²SCAN", "starting_structure": "a calculated one from the Alexandria database"}, "values": {"host_band_gap_eV": 3.94, "stable_charges": null, "transition_levels": [{"charges": "+2/+1", "above_valence_band_eV": null, "below_conduction_band_eV": null}, {"charges": "+1/0", "above_valence_band_eV": null, "below_conduction_band_eV": null}], "formation_energy_with_fermi_level_at_valence_band_top_eV": {"+2": -2.04, "+1": null, "0": 3.95}, "formation_energy_with_fermi_level_in_mid_gap_eV": null, "growth_for_these_energies": {"favours_the_defect": "most", "chemical_potentials_from_elements_at_0_K_eV": {"O": -1.15}, "in_equilibrium_with": ["the phases into which the crystal would decompose, in its place", "solid ZrO₂ from the Materials Project", "solid CaZrTeO₆ from our own calculations", "solid Ca₅Te₃O₁₄ from the Materials Project", "solid Ca₄Te₅O₁₄ from the Materials Project"]}, "opposite_growth": {"chemical_potentials_from_elements_at_0_K_eV": {"O": -1.1}, "in_equilibrium_with": ["the phases into which the crystal would decompose, in its place", "O₂ gas at 1000 K and 1 bar"], "adds_to_formation_energy_eV": 0.05}, "unpaired_electrons": {"+2": 0, "+1": 1, "0": 0}}, "ground_state": {"method": "r²SCAN", "program": "our DFT code", "energy_above_hull_meV_per_atom": 63, "magnetic_order": "none"}, "notes_on_the_results": {"notes": ["Charges from +2 to 0 were calculated, in a supercell of 48 atoms whose images lie 9.5 Å apart. There, at one mean-value k-point, away from Γ, VASP relaxed eight defect structures with PBEsol, and then, with r²SCAN, the best at each charge that the defect held. A relaxation stops, often at its first step in the second functional, once it is predicted to gain under 4 meV more in the first or 8 meV in the second, and that gain is counted. One that runs out of steps may have up to 50 meV left. The size correction (after Kumagai and Oba) uses a static permittivity of 15.9 to 19.2 by axis. Of three sites it is on the one that is lowest at a charge of +2, by 0.29 and 0.86 eV in PBEsol. Its other charges were started only there, and on another site its levels may differ.", "Aligned by the mean electrostatic potential, HSE06's valence-band top lies 0.80 eV below r²SCAN's, and its conduction-band bottom 0.34 eV above r²SCAN's, whose gap is 2.80 eV with the supercell's settings. These values leave out spin–orbit coupling, which hardly changes the ground state's gap. Unless it is said below, a deep level stays put while those edges move, so its depth changes by that edge's shift.", "The charges' crossing (+2/0) lies 3.00 eV above the valence-band top.", "At a charge of +2, its 2 nearest Zr (at first 2.03 Å away) move about 0.35 Å outwards, its nearest Ca (at first 2.21 Å away) moves about 0.15 Å outwards, and its nearest O (at first 2.48 Å away) moves about 0.55 Å inwards. At a charge of 0, its 2 nearest Zr (at first 2.03 Å away) move about 0.35 Å outwards, its nearest Ca (at first 2.21 Å away) moves about 0.15 Å outwards, and its nearest O (at first 2.48 Å away) moves about 0.55 Å inwards. At a charge of +1 the defect has the localised electron. 27% of its orbital is on one Te, with 49% in all on five O nearby. The Te's 6 bonds to O, of 1.90 to 1.98 Å, lengthen by between 0.09 and 0.12 Å.", "These energies put the crystal 63 meV per atom above its competing phases of other formulas, so it is taken as level with them, which narrows the chemical potentials' range or fixes them.", "The following capture's numbers are only for information, and aren't settled, since the energy of one of its two charges isn't. At a charge of +1 the defect can capture a hole from the valence-band top, which frees 2.85 eV. The atoms then move, by 1.5 amu^½ Å in mass-weighted distance, and give 1.38 eV to phonons, so the emission peaks at 1.46 eV. Of that relaxation, 0.43 eV is the correction for the cell's size, mostly for the ions' polarisation beyond it. The motion and its forces are only those within the cell. By the forces that set off that motion, the phonons' mean energy is 82 meV, and so the Huang–Rhys factor is 17. That makes the band 0.79 eV wide at half its height in the cold, and 0.83 eV at 300 K. The two states' parabolas cross 0.39 eV up, which is the classical barrier to capture without light. Any error in HSE06's gap passes into these energies.", "No run was made at a negative charge, since the search stops where PBEsol shows no level of the defect's own for more electrons, so such a state isn't ruled out.", "At a charge of +1 the electron is loosely trapped. In our tests such ones came out up to 1.1 eV deeper than in HSE06, so that charge's energy and levels aren't settled. That charge may be the lowest in mid-gap, so the energy there isn't settled.", "These numbers aren't settled, and are only for information. The charges that came out stable are +2, +1 and 0. With the Fermi level at the valence-band top, the formation energy came out at 0.81 eV at a charge of +1. A localised carrier's energy is from an orbital of the distorted cell without it, and moves with its band edge from r²SCAN to HSE06. Counted from the valence-band top, the runs put the level (+2/+1) at 2.85 eV and the level (+1/0) at 3.14 eV. In mid-gap the formation energy came out at 1.90 eV.", "O₂ is taken as no richer than at 1000 K and 1 bar, and all else is at 0 K. With the Fermi level less than 1.02 eV above the valence-band top its energy is below zero, so it would form until it had pushed the Fermi level back. No growth is in equilibrium with so unstable a crystal. Its own atoms' chemical potentials are on average 0.06 eV higher than those that are used, and one element's may be many times that, which would shift the formation energies, but not the levels.", "HSE06 often makes so wide a gap too narrow, by a few tenths of an eV or, in the widest, by over 2 eV, so levels may lie further from one edge or both than is given, and one just inside the true gap may be missed. The edges' error also passes into the formation energies of charged states, and of those with a shallow or localised carrier."]}, "run_times": {"this_property": ["Our DFT code, r²SCAN single point (12 atoms, 72 k-points): 8 s on 4 vCPUs (Intel Xeon).", "Our DFT code, HSE06 single point (12 atoms, 64 k-points): 36 s on 16 vCPUs (Intel Xeon).", "Our DFT code, r²SCAN single point with band energies (12 atoms, 108 k-points, bands at 4 k-points): 10 s on 4 vCPUs (Intel Xeon).", "Our DFT code, r²SCAN DFPT Γ-point phonons, permittivity and Born charges with their ground state (12 atoms, 72 k-points, further k-points of its own for the field's response): 27 s on 16 vCPUs (AMD EPYC).", "pydefect, finite-size charge corrections, 11 runs: 2 to 3 s each on 4 vCPUs (AMD EPYC), summing to 23 s.", "Its runs, timed or not, include those on the perfect crystal, and any on an element, but not those behind its hull of competing phases."]}}